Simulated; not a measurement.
{"fragment": "Pt(CH3C(O)CHC(CH2)O)(acac)", "formula": "PtC10H13O4", "abbreviations": {"acac": "acetylacetonate, C5H7O2"}, "face": "PtSi(011)", "about": "Part of a network of reactions for the thermal atomic layer deposition of PtSi on itself. The slab was cut from the crystal at rev-vdW-DF2's lattice (a = 5.657, b = 3.626, c = 5.967 Å), and is 8.2 Å thick, with its lowest 50% of atoms held and Si outermost. In rev-vdW-DF2 it had the lowest surface energy of 37 endings of 9 low-index faces that aren't polar, each in its smallest cell, at chemical potentials midway between those of the film's equilibria with its two neighbouring solids. In rev-vdW-DF2's tests of this slab with Cl, CO and an adatom, a finer k-mesh than the energies' moved an energy of adsorption by up to 0.02 eV (1.4%), and more held layers by 0.11 eV (9.7%), where the percentages are of those energies' mean size.", "method": "Plane-wave PAW DFT. rev-vdW-DF2 made the structures and vibrations, from starts that learned potentials proposed, and r²SCAN+rVV10, optB88-vdW and RPBE are single points on those structures. optB88-vdW is close kin to rev-vdW-DF2, so their agreement shows little, and RPBE has no dispersion, so it binds large fragments too weakly. A star marks what is adsorbed. Each fragment is alone in its cell on a clean face, where a film that grows is crowded and rough. Energies are electronic, with no zero-point energy unless they say so. The slab is Pt48Si48, with its lowest 48 atoms held, in a cell of 1.58 nm² by 27.5 Å, with a dipole correction. Its k-mesh is 2×2 shifted for structures and 2×2 shifted for energies, which are extrapolated from a Gaussian smearing of 0.2 eV. Each energy had a search for lower electronic states. rev-vdW-DF2's also tested for a magnet, and the other methods have spin only where it found one. Free molecules and solids were relaxed in rev-vdW-DF2 too, in cells and meshes of their own, and each method has one cutoff for them and the slab. Atoms count as bonded within 1.22 times the sum of their covalent radii plus 0.1 Å, and hollows of different stacking aren't told apart. Wavenumbers are with the slab held still, so by the reduced mass the stretch of a bond to one of its atoms is too low, by up to about half where that atom is much the lighter.", "search": "The learned potential PET-MAD relaxed 112 starts, which were made by docking it at random sites. It then tried 96 changes to the lowest. Another learned potential relaxed 144 more starts. DFT relaxed 5 of the proposed structures. Its state came from none of those searches' starts, but from a second search or a saddle's descent.", "known_errors": ["Against 9 binding energies of H, O and small molecules on Ru, Rh and Ir, derived from measurements, the mean absolute error was 0.33 eV (29% of the mean size) in rev-vdW-DF2, 0.49 (43%) in r²SCAN+rVV10, 0.33 (29%) in optB88-vdW and 0.29 (25%) in RPBE. In rev-vdW-DF2, all of them were too strong. RPBE's error is mostly that of NH₃ and two alkanes, which it binds too weakly or not at all. In rev-vdW-DF2, 7 differences between them of over 0.2 eV (0.61 on average) were 25% off, and 100% had the right sign. So rev-vdW-DF2 missed our pass mark (0.2 eV and 25%, with differences under 50% off and 85% right in sign). Trends between faces are barely tested. No measured case had a halogen, a precursor or a large ligand, or was on Mo or a compound.", "In all 26 whole reactions that were checked against tabulated enthalpies (of metal halides, carbonyls and RuO₄), all four methods put the way from the gaseous precursor to the film too far uphill, by a mean 1.6 to 1.9 eV a molecule (47% to 57% of the mean size). Their spread doesn't show this error, and how it's shared among the steps is unknown.", "A random 75 early fragments were searched again, about three times as hard and from another seed. In rev-vdW-DF2 that found a state over 0.1 eV lower (3% of a mean formation energy) in 6 of them, by at most 0.8 eV. The larger ones among them had had about 50 to 65 starts on PET-MAD, where later ones have 112."], "first_starts_that_became_something_else_on_PET-MAD": {"Pt(acac)* + CH3C(O)CHC(CH2)O*": 8, "Pt(CH3C(O)CHC(CH2)O)* + acac*": 5, "Pt(CH3C(O)CHC(CH3)(O)CH2C(O)CHC(CH3)O)*": 2, "Pt* + acac* + CH3C(O)CHC(CH2)O*": 1, "others": 2}, "formation_energy_eV": {"reaction": "Pt(solid) + 10 CH4(g) + 4 H2O(g) → Pt(CH3C(O)CHC(CH2)O)(acac)* + 17.5 H2(g)", "rev-vdW-DF2": 8.11, "r²SCAN+rVV10": 8.79, "optB88-vdW": 7.61, "RPBE": 11.52, "range": "3.91 eV, 43% of their mean size (1.18 eV without RPBE)", "signs": "agree"}, "in_rev-vdW-DF2": {"bonded": "Pt to 1 Pt and 1 Si; C to 1 Si; O to 1 Si (×2)", "bonds_to_the_slab_Å": {"Pt1–Si(s)": [2.2], "Pt1–Pt(s)": [2.71], "C2–Si(s)": [1.95], "O14–Si(s)": [1.69], "O20–Si(s)": [1.69]}, "own_bonds_Å": {"C2–C5": 1.5, "Pt1–O6": 2.19, "C5–O6": 1.26, "C5–C7": 1.45, "C7–C9": 1.36, "C9–C10": 1.49, "C9–O14": 1.35, "C15–C19": 1.49, "C19–O20": 1.35, "C19–C21": 1.36, "C21–C23": 1.44, "C23–C24": 1.5, "Pt1–O28": 2.12, "C23–O28": 1.27}, "bader_charge_e": -2.47, "bader_charges_e": {"Pt1": -0.32, "C2": -0.61, "C5": 0.84, "O6": -1.07, "C7": -0.01, "C9": 0.56, "C10": 0.02, "O14": -1.37, "C15": 0.02, "C19": 0.56, "O20": -1.36, "C21": -0.04, "C23": 0.82, "C24": 0.01, "O28": -1.05}, "work_function_eV": {"clean": 5.07, "with_it": 4.03}, "d_band_centre_of_the_bonded_atoms_when_clean_eV": -3.52, "largest_move_of_a_slab_atom_Å": 0.13, "poses_and_their_eV_above_it_on_the_structures_mesh": [["Pt to 1 Pt and 1 Si; C to 1 Si; O to 1 Si (×2)", 0.0], ["Pt to 2 Pt and 2 Si; C to 1 Si; O to 1 Si (×2)", 0.29], ["Pt to 1 Pt and 2 Si; C to 1 Si; O to 1 Si (×2)", 0.31], ["Pt to 2 Pt and 2 Si; C to 1 Si; O to 1 Si (×2)", 0.44], ["Pt to 1 Pt and 1 Si; C to 1 Si; O to 1 Si (×2)", 0.59]], "structure_Å": "Pt1 0.00 0.00 1.57; C2 -0.24 -3.12 1.89; H3 -0.26 -4.21 1.99; H4 0.63 -2.70 2.44; C5 -1.48 -2.46 2.42; O6 -1.48 -1.21 2.63; C7 -2.71 -3.15 2.75; H8 -3.40 -2.54 3.34; C9 -3.16 -4.37 2.36; C10 -4.49 -4.92 2.74; H11 -5.02 -4.27 3.45; H12 -5.11 -5.03 1.83; H13 -4.37 -5.93 3.16; O14 -2.44 -5.19 1.56; C15 5.13 1.57 2.96; H16 4.98 0.77 3.69; H17 5.76 2.36 3.39; H18 5.67 1.16 2.09; C19 3.86 2.17 2.46; O20 4.09 3.16 1.57; C21 2.57 1.82 2.73; H22 1.79 2.31 2.14; C23 2.07 0.82 3.64; C24 2.78 0.39 4.89; H25 2.03 0.10 5.64; H26 3.39 -0.50 4.68; H27 3.43 1.17 5.30; O28 0.94 0.28 3.44; Pt(s) -0.76 -0.56 -0.98; Si(s) 1.30 0.72 -0.05; Si(s) -0.01 -2.65 0.02; Si(s) -2.37 -5.27 -0.12; Si(s) 3.77 3.25 -0.09"}, "run_times": ["a search for a fragment's poses with the learned potential PET-MAD (124 atoms): 2,069 s on 16 vCPUs (Intel Xeon).", "relaxations with a learned potential, and not DFT (124 atoms): 36 s on one shared H100.", "rev-vdW-DF2 relaxation of a slab, 6 runs (96 to 124 atoms): 43 to 1,177 s each on 16 vCPUs (AMD EPYC, Intel Xeon).", "rev-vdW-DF2 single point on a slab, with a search for lower electronic states, 3 runs (96 to 124 atoms): 36 to 1,153 s each on 16 vCPUs (AMD EPYC, Intel Xeon).", "r²SCAN+rVV10 single point on a slab, with a search for lower electronic states, 2 runs (96 to 124 atoms): 139 to 200 s each on 16 vCPUs (AMD EPYC).", "optB88-vdW single point on a slab, with a search for lower electronic states, 2 runs (96 to 124 atoms): 39 to 87 s each on 16 vCPUs (AMD EPYC, Intel Xeon).", "RPBE single point on a slab, with a search for lower electronic states, 2 runs (96 to 124 atoms): 25 to 72 s each on 16 vCPUs (AMD EPYC, Intel Xeon).", "rev-vdW-DF2 force constants of an adsorbate by finite differences in the DFT code, 5 runs (124 atoms): 873 to 1,335 s each on 16 vCPUs (AMD EPYC, Intel Xeon)."]}